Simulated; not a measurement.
{"material": "amorphous SiO₂/largely crystalline HfO₂ with an oxide layer of 75% Lu and 25% V", "family": "dipole layers between amorphous silica and largely crystalline hafnia", "design": {"dopant": "Lu", "codopant": "V", "share": 25}, "added_cations_1e14_per_cm2": {"Lu": 5.44, "V": 1.81}, "method": "Learned potentials made this structure. NEP89 quenched the two films, and PET-MAD relaxed them, and then, with every mass set to 25 u, melted the middle of the stack at 5000 K, held it at 3200 K for 4.5 ps, cooled it to 1400 K in 9 ps and then to 100 K, and relaxed it. r²SCAN at 500 eV (PAW, Γ point, dipole correction) then relaxed it for up to 12 steps, towards 0.12 eV/Å. Atoms tagged 0 stayed where the potentials put them, and those tagged 2 moved as one body. The undoped stacks' and crystalline oxides' values were calculated beforehand in the DFT code, with the same PAW files. A threshold shift is the vacuum step of a blank, which is the same stack with a layer of HfO₂, less this stack's.", "check_against_measurements": "This method missed its check: for six elements, differences between mean shifts were 0.32 V off, where 0.25 was allowed and predicting no change gives 0.44. That supports a large change's direction, and not its size. The other quantities are unchecked. No measured shift was compared for Lu. No measured shift was compared for V.", "limits": "There is no silicon channel, gate metal or fixed charge, and the layer was put at the interface by hand. The potentials have no explicit long-range electrostatics. PET-MAD's energies favour large dipoles more than r²SCAN's do, so it probably exaggerates differences between layers. The slab's free faces can set its gap. The melt's height is fixed by an assumed volume for each oxide, which the added thickness mostly repeats.", "note": "This is one small glass. Its step scatters from glass to glass by 0.6 to 1.2 V, depending on the layer, so only the mean of many is a prediction. A state's shares are as the DFT code divides it among the atoms, and another division would give other shares.", "zero_of_the_shifts": "The blank only adds HfO₂ to HfO₂, which should shift nothing, yet its vacuum step lies 0.26 ± 0.05 V from that of the stack with no layer, for an unknown cause. So the zero of these shifts is unsure by about that much, and those from the blank were mostly more negative than the measured ones. This layer's mean shift is negative from the blank and positive from the stack with no layer, so the calculation doesn't show which way it moves a threshold.", "threshold_shift_of_all_cells_V": {"mean": -0.107, "standard_error": 0.081, "cells": 127, "mean_from_the_stack_with_no_layer": 0.166}, "r2SCAN": {"vacuum_step_hafnia_less_silica_eV": -0.989, "slab_gap_eV": 2.91, "highest_filled_state_shares": {"O": 0.95, "Si": 0.0, "Hf": 0.05, "Lu": 0.0, "V": 0.0}, "lowest_empty_state_shares": {"O": 0.28, "Si": 0.0, "Hf": 0.05, "Lu": 0.0, "V": 0.66}, "threshold_shift_V": 0.021, "largest_force_left_eV_per_angstrom": 0.059, "dopants": {"Lu": {"effective_coordination_number": 5.02, "oxygen_bond_angstrom": 2.199, "share_of_its_oxygens_on_Si": 0.17, "share_of_its_oxygens_on_Hf": 0.67}, "V": {"effective_coordination_number": 3.65, "oxygen_bond_angstrom": 1.713, "share_of_its_oxygens_on_Si": 0.0, "share_of_its_oxygens_on_Hf": 0.5}}, "Si_O_Si_bridges": 46, "oxygens_on_one_Si": 4, "O_O_bonds": 0}, "structure_from_the_learned_potentials": {"cell_angstrom": [10.5, 10.5, 30.0], "elements": "O O O Si O O Si O O Si Si Si O O Si Si O Si O Si O Si Si Si O O Si O Si O O O Si Si O O Si O O Si O O Si O O O O O O O O O O Si O Si Si O O Si O O O O O O O O Si O O O O Hf Hf O O O O O O O O Hf Hf O O Hf O O O Hf O O O O Hf Hf O O O O Hf O Hf O O O Hf O Hf Hf O O O O O Hf Hf Hf O O O Hf Hf O O Hf O Hf O O O Hf O Hf O O O O Hf O Hf O O Lu O V O O O O O O Lu Lu V O O Lu O Lu O Lu O O", "tags": "0110111100111100010000100000110111010111101111010000110011100111100010102121122122212112121111111122221112222122121112211221221112222211211222111111111111111111111111", "positions_angstrom": [[9.99, 1.163, 5.664], [6.856, 1.431, 11.102], [3.867, 8.517, 12.971], [6.334, 0.602, 7.454], [10.052, 8.259, 9.642], [9.706, 5.416, 12.391], [8.208, 2.359, 11.126], [0.394, 9.515, 11.58], [8.33, 4.993, 8.157], [7.31, 4.896, 9.421], [0.235, 1.756, 9.552], [3.613, 7.666, 9.539], [8.127, 9.67, 10.9], [1.054, 2.84, 10.415], [10.016, 8.405, 8.045], [2.273, 7.023, 7.274], [2.165, 5.665, 6.376], [8.267, 6.206, 12.1], [5.89, 4.426, 8.741], [10.462, 2.546, 6.454], [2.137, 4.033, 8.446], [7.879, 7.685, 6.231], [3.17, 4.288, 12.567], [8.198, 4.75, 6.54], [9.816, 9.944, 7.544], [5.176, 10.099, 6.902], [4.969, 8.501, 7.124], [7.59, 0.715, 6.436], [4.526, 1.986, 14.25], [7.524, 6.04, 10.586], [8.616, 7.689, 7.669], [1.587, 4.446, 12.949], [0.769, 5.595, 12.105], [9.487, 8.824, 11.064], [2.608, 6.528, 8.8], [7.862, 3.613, 10.213], [9.007, 10.452, 6.219], [4.387, 4.912, 15.899], [3.253, 4.161, 10.943], [6.798, 10.455, 10.465], [2.836, 0.088, 11.704], [3.49, 7.952, 6.68], [3.365, 7.08, 12.4], [8.956, 7.694, 12.078], [9.359, 1.511, 10.334], [3.83, 3.007, 13.221], [8.546, 9.016, 5.468], [8.546, 2.721, 12.626], [6.987, 0.029, 8.819], [0.841, 7.789, 7.324], [8.214, 6.169, 5.697], [1.482, 3.083, 6.093], [4.035, 6.993, 10.923], [4.224, 10.003, 12.328], [6.249, 7.796, 6.386], [5.566, 3.624, 7.342], [1.906, 4.143, 10.015], [7.263, 5.861, 13.301], [1.178, 0.443, 9.554], [2.477, 4.132, 6.861], [10.492, 2.224, 8.036], [6.01, 2.54, 14.542], [5.41, 9.871, 11.188], [2.565, 8.852, 9.869], [3.895, 5.687, 13.084], [5.664, 2.043, 7.654], [4.088, 3.887, 6.714], [4.992, 8.235, 8.713], [1.71, 9.956, 10.706], [6.736, 4.058, 6.293], [1.009, 5.406, 10.514], [9.41, 3.754, 6.11], [3.576, 0.419, 22.519], [8.344, 0.41, 20.314], [2.163, 5.676, 23.004], [2.555, 5.69, 20.877], [2.547, 3.882, 19.141], [8.784, 2.177, 24.483], [8.786, 9.173, 24.484], [7.832, 4.12, 18.588], [1.048, 0.426, 22.718], [6.299, 3.927, 22.719], [0.726, 9.177, 24.53], [8.551, 7.33, 16.784], [10.08, 0.425, 24.111], [4.922, 2.417, 20.545], [10.432, 4.295, 19.215], [2.164, 9.176, 23.004], [1.164, 9.872, 15.354], [8.785, 5.677, 24.486], [7.56, 2.195, 20.943], [8.876, 7.594, 20.5], [7.878, 5.642, 20.761], [9.428, 8.413, 15.273], [0.119, 8.056, 17.614], [2.389, 9.07, 20.847], [1.051, 8.843, 19.263], [6.578, 5.705, 18.872], [8.827, 7.42, 22.526], [3.534, 9.173, 24.477], [8.828, 0.421, 22.527], [0.726, 2.177, 24.531], [3.97, 6.568, 17.044], [7.536, 9.078, 20.958], [1.454, 5.64, 19.176], [6.3, 0.428, 22.718], [3.574, 3.923, 22.52], [1.046, 3.926, 22.716], [4.827, 7.426, 24.105], [7.066, 8.83, 16.86], [7.416, 9.177, 23.011], [2.162, 2.177, 23.003], [7.035, 0.087, 18.816], [5.974, 2.176, 24.532], [4.801, 4.659, 18.404], [0.229, 6.981, 20.084], [9.23, 0.796, 16.118], [4.827, 0.425, 24.104], [10.08, 3.925, 24.11], [8.767, 3.692, 20.295], [3.08, 8.003, 16.089], [1.049, 7.425, 22.717], [6.301, 7.427, 22.72], [4.098, 4.223, 20.433], [4.827, 3.925, 24.104], [5.974, 5.675, 24.532], [9.624, 1.846, 19.587], [4.02, 7.734, 20.388], [8.264, 3.605, 15.514], [7.414, 2.177, 23.01], [3.532, 2.174, 24.474], [3.534, 5.677, 24.475], [0.727, 5.675, 24.53], [10.08, 7.425, 24.11], [4.604, 0.483, 13.582], [3.219, 3.517, 17.122], [3.576, 7.421, 22.519], [5.214, 5.949, 20.534], [9.854, 9.473, 20.085], [8.825, 3.924, 22.527], [7.415, 5.676, 23.012], [5.974, 9.178, 24.532], [3.844, 0.867, 20.246], [5.311, 7.496, 18.424], [3.422, 1.68, 18.283], [6.521, 4.759, 14.963], [1.692, 6.962, 12.518], [9.931, 10.127, 15.132], [2.206, 1.87, 20.866], [9.917, 5.9, 16.314], [6.95, 6.031, 16.698], [1.564, 10.497, 18.327], [2.198, 5.552, 17.196], [8.051, 7.21, 18.734], [0.994, 7.524, 15.827], [9.662, 3.947, 16.998], [6.027, 9.359, 18.083], [3.624, 1.963, 15.624], [4.817, 9.524, 19.922], [8.072, 1.867, 14.404], [4.832, 10.063, 17.201], [2.848, 0.114, 16.609], [1.221, 2.992, 16.982], [1.162, 2.095, 19.006], [2.722, 7.403, 18.849], [9.382, 0.164, 13.676]]}, "structure_after_r2SCAN": {"cell_angstrom": [10.5, 10.5, 30.0], "elements": "O O O Si O O Si O O Si Si Si O O Si Si O Si O Si O Si Si Si O O Si O Si O O O Si Si O O Si O O Si O O Si O O O O O O O O O O Si O Si Si O O Si O O O O O O O O Si O O O O Hf Hf O O O O O O O O Hf Hf O O Hf O O O Hf O O O O Hf Hf O O O O Hf O Hf O O O Hf O Hf Hf O O O O O Hf Hf Hf O O O Hf Hf O O Hf O Hf O O O Hf O Hf O O O O Hf O Hf O O Lu O V O O O O O O Lu Lu V O O Lu O Lu O Lu O O", "tags": "0110111100111100010000100000110111010111101111010000110011100111100010102121122122212112121111111122221112222122121112211221221112222211211222111111111111111111111111", "positions_angstrom": [[9.99, 1.163, 5.664], [6.922, 1.329, 11.168], [4.048, 8.417, 12.973], [6.334, 0.602, 7.454], [10.114, 8.206, 9.619], [9.89, 5.356, 12.413], [8.22, 2.332, 11.111], [0.526, 9.44, 11.526], [8.33, 4.993, 8.157], [7.31, 4.896, 9.421], [0.248, 1.804, 9.564], [3.61, 7.672, 9.509], [8.226, 9.603, 10.857], [0.952, 2.972, 10.422], [10.016, 8.405, 8.045], [2.273, 7.023, 7.274], [2.165, 5.665, 6.376], [8.457, 6.154, 12.062], [5.89, 4.426, 8.741], [10.462, 2.546, 6.454], [2.137, 4.033, 8.446], [7.879, 7.685, 6.231], [3.402, 4.159, 12.468], [8.198, 4.75, 6.54], [9.816, 9.944, 7.544], [5.176, 10.099, 6.902], [4.969, 8.501, 7.124], [7.59, 0.715, 6.436], [4.875, 1.883, 14.076], [7.668, 6.014, 10.572], [8.616, 7.689, 7.669], [1.827, 4.302, 12.943], [0.965, 5.511, 12.225], [9.599, 8.781, 11.044], [2.608, 6.528, 8.8], [7.777, 3.56, 10.201], [9.007, 10.452, 6.219], [4.86, 4.797, 15.653], [3.37, 4.004, 10.846], [6.883, 10.386, 10.455], [2.974, -0.013, 11.71], [3.49, 7.952, 6.68], [3.511, 6.992, 12.428], [9.12, 7.643, 12.065], [9.357, 1.492, 10.286], [4.184, 2.904, 13.037], [8.546, 9.016, 5.468], [8.646, 2.711, 12.583], [6.987, 0.029, 8.819], [0.841, 7.789, 7.324], [8.214, 6.169, 5.697], [1.482, 3.083, 6.093], [3.995, 6.979, 10.89], [4.375, 9.883, 12.282], [6.249, 7.796, 6.386], [5.566, 3.624, 7.342], [1.969, 4.154, 10.02], [7.458, 5.808, 13.249], [1.278, 0.559, 9.626], [2.477, 4.132, 6.861], [10.492, 2.224, 8.036], [6.365, 2.36, 14.413], [5.515, 9.728, 11.12], [2.605, 8.903, 9.757], [4.104, 5.57, 12.958], [5.664, 2.043, 7.654], [4.088, 3.887, 6.714], [4.992, 8.235, 8.713], [1.813, 9.973, 10.683], [6.736, 4.058, 6.293], [1.263, 5.49, 10.634], [9.41, 3.754, 6.11], [4.153, 0.332, 22.233], [8.901, 0.319, 20.01], [2.741, 5.588, 22.718], [3.092, 5.606, 20.598], [3.071, 3.791, 18.871], [9.362, 2.09, 24.197], [9.363, 9.086, 24.198], [8.349, 4.021, 18.338], [1.626, 0.339, 22.432], [6.877, 3.84, 22.433], [1.304, 9.09, 24.244], [9.085, 7.226, 16.514], [10.657, 0.338, 23.825], [5.506, 2.372, 20.249], [10.954, 4.222, 18.944], [2.742, 9.088, 22.718], [1.672, 9.772, 15.05], [9.362, 5.59, 24.2], [8.127, 2.093, 20.66], [9.436, 7.507, 20.218], [8.432, 5.557, 20.494], [9.946, 8.297, 14.974], [0.675, 7.893, 17.318], [2.939, 8.961, 20.548], [1.597, 8.736, 18.96], [7.124, 5.621, 18.615], [9.405, 7.333, 22.24], [4.112, 9.086, 24.191], [9.405, 0.334, 22.241], [1.303, 2.09, 24.245], [4.471, 6.49, 16.811], [8.101, 8.991, 20.669], [1.98, 5.549, 18.9], [6.878, 0.341, 22.432], [4.152, 3.836, 22.234], [1.624, 3.838, 22.43], [5.405, 7.338, 23.819], [7.628, 8.731, 16.578], [7.993, 9.09, 22.725], [2.74, 2.09, 22.717], [7.585, 0.013, 18.516], [6.551, 2.089, 24.246], [5.309, 4.63, 18.137], [0.786, 6.901, 19.815], [9.726, 0.56, 15.972], [5.404, 0.338, 23.818], [10.657, 3.838, 23.824], [9.31, 3.603, 20.025], [3.578, 7.946, 15.873], [1.627, 7.338, 22.431], [6.878, 7.34, 22.434], [4.63, 4.154, 20.155], [5.405, 3.838, 23.818], [6.552, 5.588, 24.246], [10.18, 1.761, 19.307], [4.575, 7.66, 20.108], [8.694, 3.389, 15.4], [7.992, 2.09, 22.724], [4.11, 2.087, 24.188], [4.112, 5.59, 24.189], [1.305, 5.588, 24.244], [10.657, 7.338, 23.824], [4.854, 0.349, 13.5], [3.702, 3.432, 16.871], [4.154, 7.334, 22.233], [5.763, 5.867, 20.278], [10.404, 9.377, 19.762], [9.402, 3.837, 22.241], [7.992, 5.589, 22.726], [6.552, 9.091, 24.246], [4.445, 0.816, 19.945], [5.856, 7.43, 18.144], [3.97, 1.572, 18.032], [6.958, 4.566, 14.852], [1.856, 6.862, 12.8], [10.434, 10.008, 14.879], [2.798, 1.793, 20.586], [10.416, 5.778, 15.971], [7.482, 5.916, 16.475], [2.08, 10.386, 18.013], [2.698, 5.467, 16.917], [8.6, 7.113, 18.464], [1.512, 7.382, 15.467], [10.183, 3.855, 16.753], [6.578, 9.273, 17.799], [3.968, 1.868, 15.423], [5.38, 9.448, 19.63], [8.429, 1.66, 14.335], [5.406, 9.985, 16.891], [3.375, -0.071, 16.323], [1.711, 2.907, 16.749], [1.712, 1.969, 18.741], [3.287, 7.283, 18.569], [9.81, 0.143, 13.477]]}, "run_times": ["melt and quench of 2 cells with the learned potential PET-MAD, 64 runs (166 atoms): 2,154 to 5,784 s each on 4 vCPUs (AMD EPYC, Intel Xeon).", "r²SCAN relaxation, 128 runs (166 atoms): 105 to 1,331 s each on 16 vCPUs (AMD EPYC, Intel Xeon).", "HSE06 single point, 4 runs (166 atoms): 448 to 877 s each on 16 vCPUs (AMD EPYC, Intel Xeon)."]}